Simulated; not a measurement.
{"formula": "La6Ir3P", "space_group": "P2_1/m", "property": "electric field gradients and quadrupole couplings", "method": {"name": "r²SCAN", "program": "dft", "known_error": "These runs use's own PAW data, which differ from the ground state's."}, "notes": ["The gradients are for atoms at rest. Vzz is the tensor's principal value of largest size. A coupling is the size of eQVzz/h, for the isotope's tabulated quadrupole moment Q (Stone, IAEA, INDC(NDS)-0833, 2021). A site's number counts its element's sites in the structure's order.", "Spin–orbit coupling is left out, which can move the gradients at and beside Ir. In our tests it moved some heavy elements' by next to nothing, and Bi's in Bi₂Se₃ by over half."], "caution": "Some of these results are doubtful; see the notes after them.", "structure": {"cell": {"a": 11.981, "b": 4.236, "c": 12.089, "beta": 108.32}, "sites": [["La", "2e", 0.0428, 0.25, 0.3971], ["La", "2e", 0.1028, 0.25, 0.9396], ["La", "2e", 0.3807, 0.25, 0.5445], ["La", "2e", 0.5788, 0.25, 0.9047], ["La", "2e", 0.7134, 0.25, 0.239], ["La", "2e", 0.7706, 0.25, 0.7352], ["Ir", "2e", 0.0568, 0.25, 0.1673], ["Ir", "2e", 0.3446, 0.25, 0.9175], ["Ir", "2e", 0.8042, 0.25, 0.5014], ["P", "2e", 0.4472, 0.25, 0.313]], "relaxed_in": "r²SCAN", "starting_structure": "a calculated one from the Alexandria database"}, "values": {"sites": {"La1": {"Vzz_1e21_V_per_m2": -3.07, "asymmetry": 0.58, "isotope": "139La", "quadrupole_coupling_size_MHz": 15.3, "highest_NQR_line_MHz": 3.16}, "La2": {"Vzz_1e21_V_per_m2": 4.4, "asymmetry": 0.27, "isotope": "139La", "quadrupole_coupling_size_MHz": 21.9, "highest_NQR_line_MHz": 4.66}, "La3": {"Vzz_1e21_V_per_m2": 12.4, "asymmetry": 0.02, "isotope": "139La", "quadrupole_coupling_size_MHz": 61.7, "highest_NQR_line_MHz": 13.2}, "La4": {"Vzz_1e21_V_per_m2": 13.6, "asymmetry": 0.13, "isotope": "139La", "quadrupole_coupling_size_MHz": 67.9, "highest_NQR_line_MHz": 14.5}, "La5": {"Vzz_1e21_V_per_m2": -5.79, "asymmetry": 0.77, "isotope": "139La", "quadrupole_coupling_size_MHz": 28.8, "highest_NQR_line_MHz": 5.78}, "La6": {"Vzz_1e21_V_per_m2": 13.5, "asymmetry": 0.05, "isotope": "139La", "quadrupole_coupling_size_MHz": 67.4, "highest_NQR_line_MHz": 14.4}, "Ir1": {"Vzz_1e21_V_per_m2": -14.6, "asymmetry": 0.33, "Vzz_axis": "at 58° to its shortest bond (to La)", "isotope": "191Ir", "quadrupole_coupling_size_MHz": 288, "highest_NQR_line_MHz": 147}, "Ir2": {"Vzz_1e21_V_per_m2": 15.6, "asymmetry": 0.65, "Vzz_axis": "along b", "isotope": "191Ir", "quadrupole_coupling_size_MHz": 308, "highest_NQR_line_MHz": 164}, "Ir3": {"Vzz_1e21_V_per_m2": -23.7, "asymmetry": 0.01, "Vzz_axis": "at 82° to its shortest bond (to La)", "isotope": "191Ir", "quadrupole_coupling_size_MHz": 467, "highest_NQR_line_MHz": 234}, "P": {"Vzz_1e21_V_per_m2": 1.51, "asymmetry": 0.11}}}, "ground_state": {"method": "r²SCAN", "program": "dft", "energy_above_hull_meV_per_atom": 40, "magnetic_order": "none"}, "notes_on_the_results": {"notes": ["By Löwdin's projections in the DFT code, Ir1's d orbitals hold 8.16 electrons, and dxy + dx²−y² − (dxz + dyz)/2 − dz² is −0.02, with z along the axis of Vzz; Ir2's d orbitals hold 8.11 electrons, and dxy + dx²−y² − (dxz + dyz)/2 − dz² is +0.01, with z along the axis of Vzz; Ir3's d orbitals hold 8.12 electrons, and dxy + dx²−y² − (dxz + dyz)/2 − dz² is −0.01, with z along the axis of Vzz. These counts move charge from anions to cations, so they compare only between sites with like neighbours, and to about 0.03 electron. A positive imbalance makes Vzz more positive, but uneven p orbitals, which aren't counted, often outweigh it.", "The gradient at Ir1, Ir2 and Ir3 is less sure than the known error says.", "At La1, La2, La3, La4, La5, La6 and P, a coarser mesh of k-points may change the gradient by up to a quarter, or by 0.04 × 10²¹ V/m² where it is small."]}, "run_times": {"this_property": ["r²SCAN single point with electric field gradients (20 atoms, 360 k-points): 2.2 min on 16 vCPUs (Intel Xeon).", "r²SCAN single point with electric field gradients on a coarser k-mesh as a check (20 atoms, 144 k-points): 3.0 min on 4 vCPUs (Intel Xeon).", "r²SCAN single point (20 atoms, 144 k-points): 55 s on 16 vCPUs (Intel Xeon).", "Together these used 62 vCPU-minutes."]}}